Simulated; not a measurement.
{"formula": "MnInO3", "space_group": "P6_3cm", "property": "spontaneous polarisation and its reversal", "method": {"name": "r²SCAN+U (U = 1.7 eV on Mn), by the Berry phase along a path from a relaxed non-polar structure, at 0 K", "program": "The DFT code, with our own scripts for that structure, the path, the branch and the barrier", "known_error": "In our tests on 22 ferroelectric phases, the polarisation at 0 K was typically 28% from the one measured at finite temperature and usually too high, by half or more in all five with barriers under 5 meV per atom. At worst it was 6.6 times the measured one in SrBi₂Ta₂O₉ and 3.5 times in Sn₂P₂S₆, or 1.9 and 2.3 times other published values, which we took up only after seeing those misses. No measurement tests the barrier or the field."}, "notes": ["The polarisation is the change from the reference, a non-polar structure halfway to the reversed crystal, on the one branch that the Berry phase follows over 6 points of a path from there to the crystal, which are interpolated and not relaxed. It is the charge that this route carries, and one that moves other atoms, or turns whole molecules, can give another size or the opposite sign.", "The shifts of the crystal's sites run from the reference to the crystal, and are measured from the mean of the O atoms.", "The reference is the top of the path. Another route could be easier.", "References were sought only in the crystal's primitive cell. An antipolar order that needs a larger cell wasn't tried, and could lie far lower, even below the crystal.", "The remaining notes are on the crystal's structure and ground state.", "In our tests on oxides, the gap in r²SCAN with a U missed measured ones by 0.5 eV on average, and was about as often too wide as too narrow.", "r²SCAN+U can choose the wrong magnetic order, or give one to a crystal that really has none."], "caution": "Some of these results are doubtful; see the notes after them.", "values": {"spontaneous_polarisation_μC_per_cm2": 3.4, "switching_barrier_upper_bound_meV_per_atom": 7.1, "polar_well_depth_upper_bound_meV_per_atom": null, "ideal_switching_field_upper_bound_MV_per_cm": null, "its_components_along_the_axes_μC_per_cm2": {"c": 3.4}, "quanta_between_branches_μC_per_cm2": {"c": 52.9}, "shifts_along_the_polarisation_Å": {"Mn": 0.01, "In1": -0.24, "In2": 0.16, "O1": 0.31, "O2": -0.18, "O3": 0.01, "O4": 0.01}, "reference_band_gap_eV": 0.95, "reference_energy_above_the_crystal_meV_per_atom": null, "reference_structure": {"space_group": "P6_3/mmc", "cell": {"a": 3.402, "c": 11.601}, "sites": [["Mn", "2c", "1/3", "2/3", 0.25], ["In", "2a", 0, 0, 0], ["O", "2b", 0, 0, 0.25], ["O", "4f", "1/3", "2/3", 0.0852]]}}, "structure": {"cell": {"a": 5.912, "c": 11.479}, "sites": [["Mn", "6c", 0.3347, 0, 0], ["In", "2a", 0, 0, 0.2281], ["In", "4b", "1/3", "2/3", 0.2633], ["O", "2a", 0, 0, 0.0259], ["O", "4b", "1/3", "2/3", 0.4832], ["O", "6c", 0.3098, 0, 0.8348], ["O", "6c", 0.3589, 0, 0.1646]], "relaxed_in": "r²SCAN+U (U = 1.7 eV on Mn)", "starting_structure": "a calculated one from the Materials Project"}, "ground_state": {"method": "r²SCAN+U", "program": "dft", "energy_above_hull_meV_per_atom": 0, "magnetic_order": "ferrimagnetic", "kind_of_order_is_decided_in_this_method": false}, "notes_on_the_results": {"notes": ["Relaxed with its symmetry held, the reference came out 7.1 meV per atom above the crystal. It is given with its own axes, origin and order of sites.", "The ideal field, which is too unsure to be given as a value, came out as 45.4 MV/cm, from the path's steepest slope of the energy against the polarisation, with the whole crystal turning over at once. Real crystals switch at far lower fields, by moving the walls between domains, if they don't break down first.", "The path has a gap at every point that was calculated.", "With a U this crystal's electrons have several states, which weren't searched again in the reference. That could therefore lie lower, so its energy, the well's depth and the field aren't given as values. Where a reference slides back into the crystal, it is relaxed again from a symmetric filling of the orbitals, which can leave it tens of meV per atom too high.", "The remaining notes are on the crystal's structure and ground state.", "The magnetic order is undecided, since the lowest states are too close to rank with confidence."]}, "run_times": {"this_property": ["r²SCAN+U relaxation (30 atoms, 32 k-points, spin-polarised, 6 steps): 3.0 min on 4 vCPUs (Intel Xeon Platinum 8488C).", "r²SCAN+U relaxation (30 atoms, 75 k-points, spin-polarised, 2 steps): 45 s on 16 vCPUs (AMD EPYC).", "r²SCAN+U single point (30 atoms, 120 k-points, spin-polarised): 28 s on 16 vCPUs (AMD EPYC).", "r²SCAN+U single point with band energies (30 atoms, 120 k-points, bands at 110 k-points, spin-polarised): 1.9 min on 16 vCPUs (AMD EPYC).", "r²SCAN+U single point with band energies (30 atoms, 120 k-points, bands at 14 k-points, spin-polarised): 98 s on 4 vCPUs (AMD EPYC 9R45).", "r²SCAN+U single point with Berry-phase polarisation, 3 runs (30 atoms, 75 k-points, spin-polarised): 17 to 18 s each on one H100 GPU, summing to 53 s.", "r²SCAN+U single point with Berry-phase polarisation, 3 runs (30 atoms, 75 k-points, spin-polarised): 1.7 to 2.6 min each on 16 vCPUs (AMD EPYC), summing to 6.4 min.", "Together these used 2.8 vCPU-hours and 53 s of an H100."]}}